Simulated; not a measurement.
{"reaction": "Hf(OiPr)4 → Hf(OiPr)3 + OiPr", "what": "Loss of OiPr from tetraisopropoxohafnium as a radical, in the gas", "ligands": {"OiPr": "isopropoxo"}, "about": "Each species is calculated as one uncharged molecule in vacuum, in its lowest form found, whatever its form in a real solid, liquid or vapour. Molecules are chosen to fill series, and some have never been made.", "series": ["Loss of OiPr from M(OiPr)4 as a radical, in the gas", "Loss of X from Hf(OiPr)3X as a radical, in the gas", "Loss of X from HfX4 as a radical, in the gas", "Loss of OiPr from Hf(OiPr)3Z as a radical, in the gas", "Loss of OiPr from Hf(OiPr)Z3 as a radical, in the gas", "Loss of OiPr from Hf(OiPr)ₙ(NMe2)₄₋ₙ as a radical, in the gas", "Loss of OiPr from Hf(OiPr)ₙCl₄₋ₙ as a radical, in the gas", "Loss of OiPr from Hf(OiPr)ₙCp₄₋ₙ as a radical, in the gas"], "method": {"program": "The DFT code, in Gaussian basis sets, with all electrons and scalar relativity (X2C).", "structures": "Shapes, conformers and spins were searched with the learned potential OrbMol-v2. The lowest few of each spin were then relaxed in PBE0-D3(BJ), which also gave the harmonic vibrations. That used x2c-TZVPPall on C and H, and the energies' basis on other atoms.", "energies": "Single points on those structures, each with a search for lower electronic states, in x2c-TZVPPall (quadruple zeta from K on) with added diffuse functions, and with no counterpoise correction. Open shells are unrestricted, and so is a singlet where that lowers it. Each species has the spin that is lowest in ωB97M-V, which is the main method. ωB97M(2) is a double hybrid. Its second-order term can fail badly for a partly filled d shell, above all in the first row.", "thermal_terms": "An ideal gas at 1 bar, of rigid rotors with PBE0-D3(BJ)'s unscaled harmonic vibrations. The entropy of modes under about 100 cm⁻¹ is damped by Grimme's formula. Only one conformer counts, so entropies and free energies of floppy molecules are rough. All the methods share these terms, and the spin–orbit shift.", "charges_and_bond_orders": "Intrinsic charges and spin populations come from the DFT code's own form of intrinsic atomic orbitals, and bond orders are Wiberg–Mayer indices in similar orbitals.", "spin_orbit_coupling": "Its shift is that of self-consistent two-component PBE0, in a triple-zeta basis with spin–orbit core potentials on heavy atoms. A light degenerate radical has its first-order lowering instead, and a free F, Cl or Br atom has its hydride's shift plus that lowering (an atom's from the DFT code's built-in PBE atom)."}, "check_against_measurements": "This reaction counts as unchecked, as the check had too few cases like it. On 30 measured transition metals' bond enthalpies (nearly all to F, Cl or methyl, and none of them to Zr or Hf), ωB97M-V is off by a mean of 18 kJ/mol (4.8%), and passes the marks that were set beforehand.", "check_of_the_search": "Of 139 random reactions that were searched again, with 2.5 times the effort and other random starts, 0 of 263 species and 2 of 32 saddles came out over 4 kJ/mol lower. The largest fall in a barrier was 41 kJ/mol (13%). The reaction enthalpies moved by a mean of 0.1 kJ/mol (0.04%). That leaves out 1 whose repeat hadn't ended.", "products_less_reactants": {"enthalpy_at_298_K_kJ_per_mol": {"ωB97M-V": 497.6, "PBE0-D3(BJ)": 477.4, "r²SCAN-D4": 471.3, "ωB97M(2)": 498.7}, "agreement": "The 4 values agree on its sign. They span 27 kJ/mol, or 6% of ωB97M-V's.", "its_parts_kJ_per_mol": {"ωB97M-V electronic energy": 507.1, "spin–orbit shift": -0.1, "PBE0-D3(BJ) zero-point energy": -9.0, "heating to 298 K": -0.4}, "PBE0-D3(BJ)_entropy_at_298_K_J_per_mol_K": 201, "ωB97M-V_Gibbs_energy_at_1_bar_kJ_per_mol": {"298 K": 438, "500 K": 394, "700 K": 350}, "D3(BJ)_dispersion's_part_of_PBE0's_value_kJ_per_mol": 18.1}, "the_broken_bond_in_PBE0-D3(BJ)": {"ligand": "OiPr", "distances_Å": {"Hf–O": 1.92}, "bond_order": 0.97, "relaxed_force_constant_N_per_m": 378, "ligand's_intrinsic_charge_e": -0.39, "ligand's_Bader_charge_e": -0.67, "electronic_energy_to_part_the_unrelaxed_fragments_kJ_per_mol": 513, "their_relaxation_afterwards_kJ_per_mol": {"the rest": -21, "the ligand": -5}}, "ceilings_on_the_rate": {"method": "A rough ceiling, as no path was searched: the equilibrium constant, times the rate at which the two products would rejoin if every collision of hard spheres 5 Å across did so, and at most kT/h. A barrier to rejoining, a change of spin or the need to line up makes the real rate lower, perhaps by powers of ten. It's the forward rate alone, in the high-pressure limit, so a small molecule at a reactor's pressure can be far slower, and a surface far faster. The rates aren't checked against measurements, and an error of 10 kJ/mol changes one 8-fold at 300 °C. The methods share their entropies, whose error can be tenfold too, and isn't in the spread.", "200 °C": {"log10_of_the_rate_per_s": {"ωB97M-V": -34.4, "PBE0-D3(BJ)": -32.2, "r²SCAN-D4": -31.5, "ωB97M(2)": -34.5}, "spread_across_methods_in_powers_of_ten": 3.0, "in_ωB97M-V": {"set_by": "the products' parting", "ΔH_kJ_per_mol": 496, "log10_of_the_prefactor_of_exp(−ΔH/RT)_per_s": 20.3}}, "300 °C": {"log10_of_the_rate_per_s": {"ωB97M-V": -24.7, "PBE0-D3(BJ)": -22.9, "r²SCAN-D4": -22.3, "ωB97M(2)": -24.8}, "spread_across_methods_in_powers_of_ten": 2.5, "in_ωB97M-V": {"set_by": "the products' parting", "ΔH_kJ_per_mol": 495, "log10_of_the_prefactor_of_exp(−ΔH/RT)_per_s": 20.3}}, "400 °C": {"log10_of_the_rate_per_s": {"ωB97M-V": -18.0, "PBE0-D3(BJ)": -16.4, "r²SCAN-D4": -15.9, "ωB97M(2)": -18.0}, "spread_across_methods_in_powers_of_ten": 2.1, "in_ωB97M-V": {"set_by": "the products' parting", "ΔH_kJ_per_mol": 493, "log10_of_the_prefactor_of_exp(−ΔH/RT)_per_s": 20.3}}}, "species": [{"species": "Hf(OiPr)4", "name": "tetraisopropoxohafnium", "formula": "C12H28HfO4", "spin": "singlet", "starts_relaxed": {"by the learned potential": 52, "by DFT, until clearly higher": 2}, "in_PBE0-D3(BJ)": {"bonds_to_the_centre": [{"ligand": "OiPr", "count": 4, "distances_Å": {"Hf–O": 1.918}, "bond_order": 0.97, "relaxed_force_constant_N_per_m": 378, "ligand's_intrinsic_charge_e": -0.39}], "angles_degrees": {"O–Hf–O": [109, 110]}, "centre's_charge_e": {"intrinsic": 1.54, "Bader": 2.68}, "dipole_moment_D": 0.28, "highest_filled_level_eV": -7.36, "orbital_gap_eV": 7.09, "zero_point_energy_kJ_per_mol": 1026.5, "entropy_at_298_K_J_per_mol_K": 736, "strongest_harmonic_infrared_bands_[cm⁻¹,km/mol]": [[1052, 486], [1211, 1738], [2994, 204], [3124, 144], [3129, 311]], "atoms_Å": "Hf 0.000 0.000 0.000; C 1.742 -1.282 -3.388; C 1.019 -2.096 -2.332; C 1.944 -3.081 -1.641; O 0.440 -1.246 -1.390; H 2.159 -1.929 -4.163; H 2.560 -0.719 -2.931; H 1.058 -0.574 -3.859; H 0.211 -2.660 -2.819; H 2.763 -2.546 -1.154; H 2.371 -3.786 -2.357; H 1.401 -3.645 -0.882; C 2.559 0.912 2.973; C 2.804 0.910 1.475; C 3.842 -0.120 1.071; O 1.608 0.671 0.799; H 1.803 1.653 3.234; H 3.476 1.146 3.518; H 2.205 -0.070 3.296; H 3.165 1.905 1.180; H 3.988 -0.110 -0.010; H 3.511 -1.120 1.363; H 4.801 0.080 1.552; C -0.866 -1.655 3.584; C -1.784 -1.389 2.406; C -2.887 -0.408 2.755; O -1.044 -0.907 1.327; H -0.399 -0.723 3.913; H -0.077 -2.354 3.302; H -1.420 -2.079 4.423; H -2.245 -2.339 2.101; H -2.455 0.544 3.074; H -3.522 -0.222 1.888; H -3.510 -0.793 3.566; C -3.258 2.224 -0.616; C -1.910 2.354 -1.300; C -2.002 2.097 -2.792; O -0.996 1.474 -0.721; H -3.161 2.399 0.457; H -3.657 1.217 -0.764; H -3.974 2.942 -1.021; H -1.538 3.377 -1.144; H -1.020 2.190 -3.257; H -2.680 2.808 -3.270; H -2.375 1.087 -2.976"}}, {"species": "Hf(OiPr)3", "name": "triisopropoxohafnium", "formula": "C9H21HfO3", "spin": "doublet", "⟨S²⟩_in_ωB97M-V": 0.751, "starts_relaxed": {"by the learned potential": 48, "by DFT, until clearly higher": 2}, "in_PBE0-D3(BJ)": {"bonds_to_the_centre": [{"ligand": "OiPr", "count": 3, "distances_Å": {"Hf–O": 1.911}, "bond_order": 1.01, "relaxed_force_constant_N_per_m": 407, "ligand's_intrinsic_charge_e": -0.37}], "angles_degrees": {"O–Hf–O": [120]}, "centre's_charge_e": {"intrinsic": 1.12, "Bader": 2.06}, "centre's_intrinsic_spin_population": 1.04, "dipole_moment_D": 0.28, "highest_filled_level_eV": -4.39, "orbital_gap_eV": 3.16, "zero_point_energy_kJ_per_mol": 769.6, "entropy_at_298_K_J_per_mol_K": 637, "strongest_harmonic_infrared_bands_[cm⁻¹,km/mol]": [[1055, 364], [1183, 152], [1208, 1169], [3127, 159], [3132, 164]], "atoms_Å": "Hf 0.000 0.000 0.000; C -1.247 0.024 3.854; C -1.376 -1.068 2.810; C -0.688 -2.351 3.237; O -0.847 -0.629 1.593; H -1.699 -0.285 4.799; H -1.743 0.936 3.516; H -0.193 0.251 4.032; H -2.442 -1.278 2.651; H 0.376 -2.168 3.403; H -1.121 -2.735 4.162; H -0.789 -3.114 2.464; C 1.977 -1.314 -3.256; C 1.078 -2.095 -2.316; C 1.806 -3.250 -1.656; O 0.557 -1.242 -1.339; H 2.829 -0.906 -2.706; H 2.356 -1.955 -4.054; H 1.430 -0.485 -3.707; H 0.233 -2.496 -2.891; H 1.138 -3.786 -0.980; H 2.179 -3.952 -2.403; H 2.653 -2.876 -1.077; C 1.065 3.392 -1.903; C 0.721 3.195 -0.439; C -0.431 4.078 0.003; O 0.409 1.854 -0.200; H 1.887 2.736 -2.193; H 1.359 4.425 -2.098; H 0.199 3.155 -2.526; H 1.603 3.443 0.166; H -1.323 3.852 -0.585; H -0.660 3.908 1.055; H -0.185 5.133 -0.133"}}, {"species": "OiPr", "name": "isopropoxyl radical", "formula": "C3H7O", "smiles": "CC(C)[O]", "spin": "doublet", "⟨S²⟩_in_ωB97M-V": 0.754}], "run_times": ["search over shapes, conformers and spins, with the learned potential OrbMol-v2, 3 runs (11 to 45 atoms): 14 to 563 s each on 4 vCPUs (AMD EPYC).", "PBE0-D3(BJ) relaxations and vibrations, in the DFT code (45 atoms): 393 s on 32 vCPUs (AMD EPYC).", "single points in four functionals, with PBE0's charges and bond orders, in the DFT code (45 atoms): 132 s on 32 vCPUs (AMD EPYC).", "PBE0-D3(BJ) relaxations and vibrations, in the DFT code (34 atoms): 690 s on 16 vCPUs (AMD EPYC).", "single points in four functionals, with PBE0's charges and bond orders, in the DFT code (34 atoms): 287 s on 16 vCPUs (AMD EPYC).", "PBE0-D3(BJ) relaxations and vibrations, in the DFT code (11 atoms): 35 s on 4 vCPUs (AMD EPYC).", "single points in four functionals, with PBE0's charges and bond orders, in the DFT code (11 atoms): 49 s on 4 vCPUs (AMD EPYC).", "PBE0 single points without and with spin–orbit coupling, in the DFT code, 2 runs (34 to 45 atoms): 22 to 145 s each on 16 vCPUs (AMD EPYC).", "PBE0 single points without and with spin–orbit coupling, in the DFT code (11 atoms): 33 s on 4 vCPUs (AMD EPYC).", "PBE0-D3(BJ) single points of the two unrelaxed fragments, in the DFT code (34 atoms): 14 s on 16 vCPUs (AMD EPYC)."]}